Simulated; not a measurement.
{"formula": "AsI3", "space_group": "R-3", "property": "relaxed structure and ground state", "method": {"name": "vdW-DF-cx", "program": "VASP 6.6.1", "in_general": "The crystal is relaxed with density functional theory in VASP, a plane-wave PAW code, using vdW-DF-cx, a nonlocal van der Waals functional, with spin. DFT starts from a learned potential's guess (PET-MAD or PET-OMat) where that lies near the starting structure, and from the starting structure too where the guess goes far. A few collinear magnetic orders are tried wherever a moment survives, and the relaxation keeps the starting symmetry unless such an order lowers it. All this is at 0 K, for perfectly ordered crystals, without zero-point energy, spin–orbit coupling or a Hubbard U. VASP gives the energies, forces and stresses, and our own optimiser moves the atoms and the cell, with the stress corrected for the finite cutoff.", "caveats": ["Spin–orbit coupling, which is left out, may narrow this gap. In our tests on 207 iodides, pooled over methods from PBE and r²SCAN to hybrids and G₀W₀, it took 0.2 eV off the gap in the median, and up to 0.5."]}, "values": {"volume_Å3_per_atom": 36.0, "density_g_per_cm3": 5.25, "formation_energy_eV_per_atom": -0.187, "band_gap_eV": 1.94, "least_direct_gap_eV": 1.97, "magnetic_order": "none"}, "structure": {"cell": {"a": 7.064, "c": 19.993}, "sites": [["As", "6c", 0, 0, 0.169], ["I", "18f", 0.007, 0.3307, 0.7497]], "relaxed_in": "vdW-DF-cx", "starting_structure": "a measured one from the Crystallography Open Database", "before_relaxation": {"space_group": "R-3", "cell": {"a": 7.208, "c": 21.436}, "sites": [["As", "6c", 0, 0, 0.1985], ["I", "18f", 0, 0.3182, 0.7489]]}}, "measured": ["Measured at an unlisted temperature: a = 7.208 Å and c = 21.436 Å (Trotter, Zeitschrift für Kristallographie 121, 81, 1965; COD 9008097). The relaxed volume is 10.4% smaller. In the measured cell, the relaxed fractional coordinates put every atom within 0.64 Å of its measured place."], "notes_on_the_results": {"notes": ["Relaxed AsI₃: space group R-3, 8 atoms in the primitive cell, 36.00 Å³ per atom, 5.25 g/cm³", "Neighbours: As has 6 I (3 at 2.83 and 3 at 2.90 Å) [AsI₆ octahedron]. I has 2 As at 2.83 and 2.90 Å (91° apart).", "The strongest bonds, judged by their lengths, form layers, and the shortest contact between those is I–I at 4.06 Å.", "DFT ends in this structure from a learned potential's guess, which lay near the starting structure.", "Formation energy: −0.187 eV per atom, from grey As (space group R-3m) and solid I₂ (space group Cmce).", "Magnetism: no moments survive from a start with parallel spins.", "Band gap (vdW-DF-cx): 1.94 eV, indirect, from a point near k = (0.22, −0.17, 0.56) to a point near k = (0.3, −0.15, 0.31). At their nearest, the two edges' k-points lie 0.12 Å⁻¹ apart. The least direct gap is 1.97 eV, at a point near k = (0.28, −0.15, 0.37). Spin–orbit coupling, which is left out, may narrow this gap. In our tests on 207 iodides, pooled over methods from PBE and r²SCAN to hybrids and G₀W₀, it took 0.2 eV off the gap in the median, and up to 0.5. Here k is in the reciprocal axes of the conventional cell."]}, "run_times": {"this_calculation": ["VASP, vdW-DF-cx single point (8 atoms, 16 k-points, spin-polarised, light settings): 28 s on 16 vCPUs (Intel Xeon).", "The learned potential PET-OMat, finite-difference Hessian to precondition DFT's relaxation, 3 runs (8 atoms): 11 to 13 s each on 4 vCPUs (AMD EPYC), summing to 36 s.", "VASP, vdW-DF-cx relaxation, 3 runs (8 atoms): from 1.7 min (81 k-points, 3 steps) to 3.5 min (16 k-points, 10 steps) on 16 vCPUs (AMD EPYC), summing to 7.0 min.", "VASP, vdW-DF-cx single point with band energies (8 atoms, 50 k-points, bands at 138 k-points): 2.5 min on 16 vCPUs (AMD EPYC).", "Together these used 2.7 vCPU-hours."]}}